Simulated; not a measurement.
{"formula": "NaFeZr2F11", "space_group": "C2/m", "property": "lattice thermal conductivity", "of": {"temperature_K": 300}, "method": {"name": "harmonic phonons by finite displacements in r²SCAN+U", "program": "Our DFT code for the forces and phonopy 4.13 for the interpolation, with our own scripts for the force constants and sums", "known_error": "In our tests of r²SCAN, 11 of 136 crystals with a measured structure had an imaginary mode, and in 7 crystals whose lowest mode was at 20i to 73i cm⁻¹, VASP's lay within 9 cm⁻¹ of it."}, "notes": ["Its magnetic state has less symmetry than its space group, as has any distortion that comes with it, which can split modes, and where it makes two kinds of one named point, the softer is listed.", "Wavevectors q are in the reciprocal axes of the conventional cell.", "The remaining notes are on the crystal's structure and ground state.", "In our tests on five chlorides and bromides, the gap in r²SCAN with a U was up to 1.5 eV too narrow. We have tested no fluoride, whose gap may be several eV too narrow.", "r²SCAN+U can choose the wrong magnetic order, or give one to a crystal that really has none."], "caution": "The crystal's structure or ground state is in some doubt; see the notes after the results.", "values": {"conductivity_W_per_m_K": null}, "structure": {"cell": {"a": 9.152, "b": 6.764, "c": 7.823, "beta": 116.49}, "sites": [["Na", "2a", 0, 0, 0], ["Fe", "2c", 0, 0, 0.5], ["Zr", "4i", 0.4948, 0, 0.7654], ["F", "2d", 0, 0.5, 0.5], ["F", "4g", 0, 0.3294, 0], ["F", "4i", 0.2457, 0, 0.6514], ["F", "4i", 0.267, 0, 0.1068], ["F", "8j", 0.0188, 0.2078, 0.3094]], "relaxed_in": "r²SCAN+U (U = 2.5 eV on Fe)", "starting_structure": "a measured one from the Crystallography Open Database"}, "ground_state": {"method": "r²SCAN+U", "program": "our DFT code", "energy_above_hull_meV_per_atom": 3, "magnetic_order": "antiferromagnetic", "kind_of_order_is_decided_in_this_method": false}, "notes_on_the_results": {"notes": ["No conductivity was calculated, since the Boltzmann equation needs every phonon to be real.", "There are imaginary modes at 8 of the 8 wavevectors that were calculated. The lowest calculated mode is 64i cm⁻¹ at q = (1/2, 1/2, 1/2). It has 89% of its kinetic energy on Na and 11% on F, and moves the atoms mostly along c. Na moves furthest. So the crystal would distort at 0 K, unless zero-point motion prevents it. Heat can make such a structure stable, which harmonic phonons can't show.", "The remaining notes are on the crystal's structure and ground state.", "The magnetic order is undecided, since the lowest states are too close to rank with confidence.", "The gap depends on the order: in r²SCAN+U and on the same k-points, another state, with a net moment of 4.0 μB per formula unit, has a gap that is 0.05 eV narrower."]}, "run_times": {"this_property": ["Our DFT code, r²SCAN+U single point, 226 runs (spin-polarised): from 28 s (30 atoms, 48 k-points) to 2.5 min (60 atoms, 24 k-points) on 16 vCPUs, summing to 4.5 h.", "Our DFT code, PBEsol+U single point, 3 runs (30 atoms, spin-polarised): from 9 s (24 k-points) to 31 s (96 k-points) on 16 vCPUs (AMD EPYC), summing to 51 s.", "Our DFT code, PBEsol+U search for the lowest filling of the orbitals (30 atoms, 6 k-points, spin-polarised, light settings): 4.1 min on 4 vCPUs (AMD EPYC).", "Our DFT code, PBEsol+U relaxation (30 atoms, 24 k-points, spin-polarised, 6 steps): 23 s on 16 vCPUs (AMD EPYC).", "Our DFT code, PBEsol+U single point with band energies, 2 runs (30 atoms, 96 k-points, spin-polarised): 29 s (bands at 29 k-points) and 56 s (bands at 114 k-points) on 16 vCPUs (AMD EPYC).", "Our DFT code, PBEsol+U DFPT permittivity and Born charges with their ground state (30 atoms, 24 k-points, further k-points of its own for the field's response, spin-polarised): 2.2 min on 16 vCPUs (AMD EPYC).", "phonopy, phonon spectrum and thermal properties from given force constants (15 atoms): 19 s on 4 vCPUs (Intel Xeon).", "phonopy, phonon density of states from given force constants (15 atoms): 7 s on 4 vCPUs (Intel Xeon).", "Together these used 74 vCPU-hours."]}}